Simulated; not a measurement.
{"formula": "Rb3CuMg2Cl9", "space_group": "C2/m", "property": "band gap", "method": {"name": "HSE06, without phonons or spin–orbit coupling", "program": "dft", "known_error": "In our tests on 44 magnetic insulators of 3d metals, HSE06 missed the measured gap, mostly an edge of absorption, by 0.7 eV on average, and was usually too wide."}, "notes": ["Whether the gap is direct is judged in the zone of the magnetic cell, which is twice as large as the crystal's primitive cell and folds its bands.", "The remaining notes are on the crystal's structure and ground state.", "r²SCAN+rVV10 can choose the wrong magnetic order, or give one to a crystal that really has none."], "caution": "The crystal's structure or ground state is in some doubt; see the notes after the results.", "structure": {"cell": {"a": 12.05, "b": 7.031, "c": 8.555, "beta": 91.39}, "sites": [["Rb", "2a", 0, 0, 0], ["Rb", "4i", 0.3385, 0, 0.3333], ["Cu", "2c", 0, 0, 0.5], ["Mg", "4i", 0.3326, 0, 0.8314], ["Cl", "2b", 0, 0.5, 0], ["Cl", "4e", 0.25, 0.25, 0], ["Cl", "4i", 0.1481, 0, 0.6696], ["Cl", "8j", 0.0933, 0.2513, 0.3388]], "relaxed_in": "r²SCAN+rVV10", "starting_structure": "a calculated one from the Alexandria database"}, "values": {"band_gap_eV": 2.33, "gap_type": "direct", "least_direct_gap_eV": 2.33, "sizes_of_the_largest_moments_within_atomic_spheres_μB": {"Cu": 0.71}}, "ground_state": {"method": "r²SCAN+rVV10", "program": "dft", "energy_above_hull_meV_per_atom": 32, "band_gap_eV": 0.51, "magnetic_order": "antiferromagnetic"}, "notes_on_the_results": {"notes": ["The remaining notes are on the crystal's structure and ground state.", "The crystal's relaxation began in space group P-3m1 with 15 atoms in the primitive cell, and didn't keep that symmetry.", "Against the structure on which the magnetic orders were first compared, the lowest one's relaxation strains the crystal by up to 1.4% and shifts atoms by up to 0.21 Å."]}, "run_times": {"this_property": ["HSE06 single point with band energies (30 atoms, 12 k-points, bands at 6 k-points, spin-polarised): 98 s on 32 vCPUs (Intel Xeon)."]}}